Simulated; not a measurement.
{"formula": "Y2PtAl6", "space_group": "P-3m1", "property": "Bader charges", "method": {"name": "r²SCAN, with Bader's analysis of the density", "program": "our DFT code", "known_error": "In our tests on over 100 crystals, our DFT code's and VASP's mean charges of an element differed by 0.01 e in the median, and by about 0.3 e at most, in perchlorates, where our DFT code's match a calculation with all the electrons."}, "notes": ["A Bader charge is not an oxidation state: in a salt it's usually smaller, and in an alloy it also counts how the atoms share the space.", "Our own script averages the atoms' charges, and gives any maximum of the density on a bond between two like atoms of a non-metal or metalloid to those atoms.", "Electrons between the atoms, as in an electride, count as an atom's unless the density has a maximum there.", "The values leave out spin–orbit coupling."], "values": {"mean_charges_e": {"Y": 1.51, "Pt": -3.49, "Al": 0.08}, "mean_basin_volumes_Å3": {"Y": 16.3, "Pt": 33.6, "Al": 17.3}}, "structure": {"cell": {"a": 5.763, "c": 5.913}, "sites": [["Y", "2d", "1/3", "2/3", 0.1304], ["Pt", "1a", 0, 0, 0], ["Al", "6i", 0.1718, 0.8282, 0.6777]], "relaxed_in": "r²SCAN", "starting_structure": "a calculated one from the Alexandria database"}, "ground_state": {"method": "r²SCAN", "program": "our DFT code", "energy_above_hull_meV_per_atom": 105, "magnetic_order": "none"}, "run_times": {"this_property": ["Our DFT code, r²SCAN single point with Bader charges (9 atoms, 675 k-points): 27 s on 4 vCPUs (Intel Xeon)."]}}